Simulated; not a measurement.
{"property": "hyperfine couplings of a paramagnetic defect, as ESR and ENDOR would see them", "host": "silicon", "formula": "Si", "defect": "Al on a site of Si next to a vacancy of Si", "symbol": "Al_Si–v_Si", "charge": -1, "spin_S": "1", "method": "Every coupling is calculated by DFT, and not measured, in the plane-wave PAW program VASP 6.6.1 (a patched build), with the tensors as in Szász, Hornos, Marsman and Gali (Phys. Rev. B 88, 075202). Each is under its method's name: the screened hybrid HSE06; DD-PBE0, an unscreened hybrid with a share of 1/ε∞ = 0.089 of exact exchange (with ε∞ from HSE06 in our DFT code); the meta-GGA r²SCAN; or the GGA PBEsol. With less exact exchange a trapped carrier tends to spread further. The cell has 216 sites, on r²SCAN's lattice from our DFT code, with the Γ point alone, a cutoff of 280 eV and the PAW files Al_GW and Si_GW. The starting structure and the spin came from an earlier search over sites, shapes and spins, in r²SCAN and HSE06 in our DFT code. That state was first relaxed more tightly in HSE06 in that program. HSE06 relaxed it at that spin, aiming at forces under 0.05 eV/Å. Each method was then made self-consistent at that one structure and spin, from HSE06's orbitals. To show the one k-point's error, which is probably smaller in the hybrids, PBEsol was also run on a 2×2×2 Monkhorst–Pack mesh. It leaves out the frozen core's polarisation at Al and Si. The calculation is scalar-relativistic, with no spin–orbit coupling, and so has no g shift and no orbital term. It has no vibrations either. Nuclear spins, moments and abundances are from EasySpin's table, after Stone (IAEA INDC(NDS)-0658 and 0650).", "lab_check": "For nuclei other than transition-metal guests' own, the method passed its check against 73 measured couplings of 45 centres: HSE06's median error in a coupling's size was 7%, with 65 within 30%. DD-PBE0's was 7%, r²SCAN's 10% and PBEsol's 19%. HSE06's median error in 16 measured quadrupole couplings' sizes was 8%, and 58 of 71 centres had the point group of their source's model. Signs weren't checked, and many of the measured values were read from abstracts or from others' tables. Another 8 measured centres have no finished calculation.", "known_error": "In tests in HSE06 on a few centres, the largest coupling of the atom with the most spin changed by up to 7% in a cell twice as large (5 centres, in SiC, AlN, Si₃N₄ and HfO₂), by up to 3% with a higher cutoff and finer grids (9 centres), and by under 1% when relaxed further (10). In the first two of those tests, weaker couplings changed by up to 11% and 6%. All of those were at the Γ point. For five more centres in smaller cells of InGaZnO₄, In₂O₃ and ZnO, three of them at a mean-value point, the higher cutoff and finer grids changed none by over 4%. In narrower gaps the spin reaches further, and the errors are larger: for Se⁺ in Si, in PBEsol, 512 sites on a mesh changed the nearest Si's coupling by about 20%, and a weaker one by over a factor of two. Each PAW file was tested on a few small radicals or free ions, against all-electron X2C in PySCF in the same functional, with the coupling's operator by our own code. Each isotope below has VASP's error in a for the worst test with s-like spin, and for the worst with pure p or d spin, whose a comes from polarisation alone, where there was such a test. Those errors are percentages of the all-electron HSE06 value, and a positive one lies on the side away from zero. With p or d spin, much of r²SCAN's and PBEsol's difference from HSE06 in a is this error in the core's treatment, so b and the atoms' spins compare the functionals more fairly. The field gradients weren't tested in that way. Quadrupole couplings of B, Zn, Ga, Ge and In may be somewhat off. Searching 61 defects again, with three times the random moves, found a lower state at 7 of their 183 stable charges (4%).", "definitions": "Couplings are for H = S·A·I, with the state's whole spin S, and include the sign of the isotope's magnetic moment. The isotropic part a is the contact term. The axial part b is half of the dipolar principal value of largest size, so an axial tensor has a + 2b along its axis and a − b across it. At g = 2, 28.0 MHz splits a line by 1 mT. Vzz is the electric field gradient's principal value of largest size, and η is |Vxx − Vyy|/|Vzz|. In the methods other than HSE06, b and Vzz are from the principal values whose axes lie nearest to HSE06's. An atom's spin is the net spin, in electrons, of all the space that is nearer to it than to any other atom, so a vacancy's is shared among its neighbours. The parts by angular momentum are those within its PAW sphere, which misses much of a diffuse orbital and can take in some of a neighbour's. Places are in Å from the defect's middle. They and the axes are in the Cartesian frame of the primitive cell below. A small v is a vacancy.", "notes": ["Another state, with S = 0, was relaxed too, and in HSE06 lies 0.10 eV above this one, which is too close to tell which is the ground state.", "The quadrupole coupling of Al may be somewhat too small, through its PAW file.", "The energy changes little in HSE06 as the spin is shared otherwise among its atoms, so a real centre may share it otherwise, or show an average."], "structure_in_HSE06": {"in_words": "One Al lies 0.92 Å from a 4-fold site of Si, with 6 Si at 2.61 to 2.94 Å. A 4-fold site of Si is empty, 1.44 Å from the Al.", "atoms_as_element_x_y_z_spin": ["Al 0.42 0.42 0.42 0.02", "Si 0.96 -1.63 -1.63 0.28", "Si -1.63 0.96 -1.63 0.28", "Si -1.63 -1.63 0.96 0.28", "Si 2.16 2.16 -0.45 0.09", "Si -0.45 2.16 2.16 0.09", "Si 2.16 -0.45 2.16 0.09"]}, "spin_on_all_atoms_by_element": {"HSE06": {"Al": 0.02, "Si": 1.98}, "DD-PBE0": {"Al": 0.04, "Si": 1.96}, "r²SCAN": {"Al": 0.0, "Si": 2.0}, "PBEsol": {"Al": 0.05, "Si": 1.95}, "PBEsol on the mesh": {"Al": 0.06, "Si": 1.94}}, "isotopes": {"²⁷Al": {"I": "5/2", "γ/2π_MHz/T": 11.103, "Q_barn": 0.1466, "natural_abundance_percent": 100.0, "tests_on_radicals": {"with s-like spin": {"all_electron_a_in_HSE06_MHz": 640, "VASP's_error_percent": {"HSE06": -1, "r²SCAN": -5, "PBEsol": 0}}, "with pure p spin": {"all_electron_a_in_HSE06_MHz": -118, "VASP's_error_percent": {"HSE06": 4, "r²SCAN": 11, "PBEsol": -4}}, "VASP's_error_in_b_in_HSE06_percent": 0}}, "²⁹Si": {"I": "1/2", "γ/2π_MHz/T": -8.465, "natural_abundance_percent": 4.6832, "tests_on_radicals": {"with s-like spin": {"all_electron_a_in_HSE06_MHz": -416, "VASP's_error_percent": {"HSE06": 1, "r²SCAN": -5, "PBEsol": 2}}, "with pure p spin": {"all_electron_a_in_HSE06_MHz": -145, "VASP's_error_percent": {"HSE06": 3, "r²SCAN": -15, "PBEsol": 8}}, "VASP's_error_in_b_in_HSE06_percent": -1}}}, "about_the_shells": "No symmetry was imposed on the runs. The approximate point group has those of the crystal's operations that keep the nearby atoms within 0.07 Å (0.2 Å in a flexible network, if its bonds match), and the main spins and their couplings within 15%, in HSE06 or on a mesh if one was run. Spins and tensors are averaged over it, since the supercell and its k-point often have less symmetry than the defect. Where they split like nuclei by more than that, the group found is too low. A shell is the nuclei of one element that lie about as far from the defect's middle and whose principal values match within about 5% of the largest, by symmetry or by chance. Its values are their mean, and its place, neighbours and axis are those of one of them. Only the defect's own atoms, those with the most spin and the most strongly coupled are given, and none that lies nearly as close to the defect's image in the next cell. The values are for one frozen structure, whose spin can be gathered on fewer atoms than ESR finds. A real centre that hops or tunnels between like distortions shows their average, and one on another of the host's sites may differ.", "approximate_point_group": "C3v", "shells": [{"nucleus": "²⁷Al", "count": 1, "role": "the defect's own", "place_Å": "0.42 0.42 0.42", "from_the_nearest_atom_with_the_most_spin_Å": 2.94, "neighbours": "6 Si at 2.61 to 2.94 Å", "spin_on_each_atom": {"HSE06": 0.022, "DD-PBE0": 0.038, "r²SCAN": 0.003, "PBEsol": 0.053, "PBEsol on the mesh": 0.055}, "spin_in_its_sphere_in_HSE06": {"s": -0.015, "p": -0.019, "d": 0.019}, "isotropic_a_MHz": {"HSE06": -66.8, "DD-PBE0": -46.0, "r²SCAN": -59.9, "PBEsol": -23.8, "PBEsol on the mesh": -26.1}, "axial_b_MHz": {"HSE06": 0.16, "DD-PBE0": 0.16, "r²SCAN": 0.01, "PBEsol": 0.13, "PBEsol on the mesh": 0.11}, "principal_values_in_HSE06_MHz": [-67.0, -67.0, -66.5], "quadrupole_coupling_eQVzz/h_MHz": {"HSE06": 4.35, "DD-PBE0": 4.23, "r²SCAN": 4.15, "PBEsol": 4.01, "PBEsol on the mesh": 3.55}, "η_in_HSE06": 0.0}, {"nucleus": "²⁹Si", "count": 3, "role": "the one with the most spin in HSE06", "place_Å": "0.96 -1.63 -1.63", "neighbours": "3 Si at 2.36 to 2.40 Å", "spin_on_each_atom": {"HSE06": 0.284, "DD-PBE0": 0.247, "r²SCAN": 0.264, "PBEsol": 0.204, "PBEsol on the mesh": 0.224}, "spin_in_its_sphere_in_HSE06": {"s": 0.03, "p": 0.098}, "isotropic_a_MHz": {"HSE06": -129, "DD-PBE0": -112, "r²SCAN": -130, "PBEsol": -101, "PBEsol on the mesh": -108}, "axial_b_MHz": {"HSE06": -15.5, "DD-PBE0": -13.3, "r²SCAN": -14.2, "PBEsol": -10.6, "PBEsol on the mesh": -11.6}, "principal_values_in_HSE06_MHz": [-160, -114, -113], "axis_of_b_in_HSE06": "0.58 -0.58 -0.58"}, {"nucleus": "²⁹Si", "count": 3, "place_Å": "2.16 -0.45 2.16", "from_the_nearest_atom_with_the_most_spin_Å": 4.14, "neighbours": "3 Si at 2.35 to 2.40 Å and 1 Al at 2.61 Å", "spin_on_each_atom": {"HSE06": 0.094, "DD-PBE0": 0.092, "r²SCAN": 0.099, "PBEsol": 0.084, "PBEsol on the mesh": 0.09}, "spin_in_its_sphere_in_HSE06": {"s": 0.011, "p": 0.037}, "isotropic_a_MHz": {"HSE06": -48.7, "DD-PBE0": -44.8, "r²SCAN": -51.9, "PBEsol": -41.9, "PBEsol on the mesh": -46.2}, "axial_b_MHz": {"HSE06": -5.83, "DD-PBE0": -5.55, "r²SCAN": -5.82, "PBEsol": -4.83, "PBEsol on the mesh": -5.19}, "principal_values_in_HSE06_MHz": [-60.4, -43.0, -42.8], "axis_of_b_in_HSE06": "0.58 -0.57 0.58"}, {"nucleus": "²⁹Si", "count": 6, "place_Å": "3.67 -4.50 -1.78", "from_the_nearest_atom_with_the_most_spin_Å": 3.95, "neighbours": "4 Si at 2.35 to 2.36 Å", "spin_on_each_atom": {"HSE06": 0.027, "DD-PBE0": 0.027, "r²SCAN": 0.027, "PBEsol": 0.026, "PBEsol on the mesh": 0.027}, "spin_in_its_sphere_in_HSE06": {"s": 0.002, "p": 0.011, "d": 0.001}, "isotropic_a_MHz": {"PBEsol": -5.14, "PBEsol on the mesh": -8.47}, "axial_b_MHz": {"HSE06": -1.94, "DD-PBE0": -1.87, "r²SCAN": -1.9, "PBEsol": -1.71, "PBEsol on the mesh": -1.71}, "principal_values_in_HSE06_MHz": [-10.8, -5.11, -4.96], "axis_of_b_in_HSE06": "0.61 -0.59 -0.53"}, {"nucleus": "²⁹Si", "count": 3, "place_Å": "-4.45 -4.45 0.95", "from_the_nearest_atom_with_the_most_spin_Å": 3.99, "neighbours": "4 Si at 2.36 to 2.39 Å", "spin_on_each_atom": {"HSE06": 0.017, "DD-PBE0": 0.017, "r²SCAN": 0.018, "PBEsol": 0.015, "PBEsol on the mesh": 0.018}, "spin_in_its_sphere_in_HSE06": {"s": 0.001, "p": 0.007}, "isotropic_a_MHz": {"HSE06": -5.53, "DD-PBE0": -5.07, "r²SCAN": -6.51, "PBEsol": -4.89, "PBEsol on the mesh": -6.62}, "axial_b_MHz": {"HSE06": -1.26, "DD-PBE0": -1.21, "r²SCAN": -1.26, "PBEsol": -1.07, "PBEsol on the mesh": -1.11}, "principal_values_in_HSE06_MHz": [-8.06, -4.32, -4.22], "axis_of_b_in_HSE06": "0.59 0.59 -0.56"}, {"nucleus": "²⁹Si", "count": 6, "place_Å": "2.32 -3.13 -0.41", "from_the_nearest_atom_with_the_most_spin_Å": 2.36, "neighbours": "4 Si at 2.34 to 2.36 Å", "spin_on_each_atom": {"HSE06": 0.033, "DD-PBE0": 0.032, "r²SCAN": 0.03, "PBEsol": 0.032, "PBEsol on the mesh": 0.032}, "spin_in_its_sphere_in_HSE06": {"s": 0.001, "p": 0.01, "d": 0.003}, "isotropic_a_MHz": {"HSE06": -3.9, "DD-PBE0": -3.92, "r²SCAN": -4.8, "PBEsol": -4.64, "PBEsol on the mesh": -5.54}, "axial_b_MHz": {"HSE06": -1.96, "DD-PBE0": -1.87, "r²SCAN": -1.8, "PBEsol": -1.75, "PBEsol on the mesh": -1.65}, "principal_values_in_HSE06_MHz": [-7.83, -2.17, -1.71], "axis_of_b_in_HSE06": "0.67 -0.65 0.36"}], "zero_field_splitting": {"about": "It's for H = D(Sz² − S(S+1)/3) + E(Sx² − Sy²), and has only the electrons' magnetic dipole interaction, in one spin-polarised determinant. That leaves out spin–orbit coupling, which matters beside heavier atoms, or where two spins share one atom or a diatomic. It isn't corrected for spin contamination, which can change it by tens of per cent. A D or an E under about 150 MHz can be wholly the supercell's, and where E is near D/3, D's sign means little. Unless symmetry makes it zero, a small E beside a large D is rough, and is given only as a bound. It missed its check against 8 measured centres in diamond, SiC and h-BN: HSE06's median error in D's size was 42%, with 6 too large, and PBEsol's was 23%.", "D_MHz": {"HSE06": 330, "DD-PBE0": 255, "r²SCAN": 261, "PBEsol": 191}, "size_of_E_MHz": {"HSE06": 0, "DD-PBE0": 0, "r²SCAN": 0, "PBEsol": 0}, "axis_in_HSE06": "0.58 0.58 0.58"}, "agreement_between_methods": {"about": "Each is against HSE06. The overlap is 1 − Σ|s − s′|/Σ(|s| + |s′|) over all atoms, and is 1 where their spins are the same. The counts and the mean are over the shells above that have a principal value of 5 MHz or more in HSE06, and the mean is of the changes' sizes, in the principal value whose axis lies nearest to that of HSE06's largest.", "DD-PBE0": {"overlap_of_the_atoms'_spins": 0.94, "shells_with_the_same_sign_of_a": "6 of 6", "same_strongest_shell": true, "mean_change_in_the_largest_principal_value_percent": 12}, "r²SCAN": {"overlap_of_the_atoms'_spins": 0.95, "shells_with_the_same_sign_of_a": "6 of 6", "same_strongest_shell": true, "mean_change_in_the_largest_principal_value_percent": 7}, "PBEsol": {"overlap_of_the_atoms'_spins": 0.86, "shells_with_the_same_sign_of_a": "6 of 6", "same_strongest_shell": true, "mean_change_in_the_largest_principal_value_percent": 23}}, "host_crystal": {"space_group": "Fd-3m", "primitive_cell_Å": ["0.0000 2.7221 -2.7221", "-2.7221 -2.7221 0.0000", "0.0000 2.7221 2.7221"], "supercell_matrix": [[-3, -6, -3], [-3, 0, 3], [-3, 0, -3]], "nearest_image_Å": 16.3}, "run_times": ["a rough start in PBEsol or PBEsol+U, an HSE06 relaxation, and the couplings in HSE06 and then in the three other methods, and in PBEsol on a mesh, in VASP (215 atoms): 3,479 s on 32 vCPUs (AMD EPYC).", "a rough start in PBEsol or PBEsol+U and an HSE06 relaxation of the other state, in VASP (215 atoms): 3,021 s on 32 vCPUs (AMD EPYC)."]}